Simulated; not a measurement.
{"formula": "ZrTa2Ir2Ga2", "space_group": "R-3m", "property": "relaxed structure and formation energy", "method": {"name": "r²SCAN", "program": "our DFT code", "known_error": "On alloys and other crystals with few anions or none in our tests, it missed measured formation enthalpies by 0.05 eV per atom and volumes by 1.5% on average. Its competing phases and elements may have used any of our builds. Put on one zero, their energies agreed within 0.13 meV per atom in nine of ten, but about one magnetic run in fifty ended in another state."}, "notes": ["A learned potential took the relaxation's first steps, and DFT finished it. No distortion of lower symmetry was looked for, except any that an order of spins or orbitals brings, so the crystal may be unstable against one.", "The values with spin–orbit coupling rest on a further run, with no atom moved. All the others leave it out. In our tests on six compounds, our DFT code and VASP differed by 0.01 eV per atom on average in the coupling's effect on the formation energy.", "The hull is built from a list of measured and predicted phases of these elements, in the same method. Most of those were relaxed by a learned potential and then loosely by DFT, which in a few left the potential's cell as it was.", "In our tests the cohesive energies of 22 transition metals missed by 0.4 eV per atom on average, and a compound carries its elements' errors in proportion.", "The states at the Fermi level are averaged over about 0.1 eV.", "Our list of phases has no other structure of this formula, so none was compared."], "structure": {"cell": {"a": 4.322, "c": 23.597}, "sites": [["Zr", "3a", 0, 0, 0], ["Ta", "6c", 0, 0, 0.1268], ["Ir", "6c", 0, 0, 0.2372], ["Ga", "6c", 0, 0, 0.396]], "relaxed_in": "r²SCAN", "before_relaxation": {"source": "a calculated one from the Alexandria database", "space_group": "R-3m", "cell": {"a": 4.355, "c": 23.658}, "sites": [["Zr", "3a", 0, 0, 0], ["Ta", "6c", 0, 0, 0.1269], ["Ir", "6c", 0, 0, 0.2374], ["Ga", "6c", 0, 0, 0.3952]]}}, "values": {"formation_energy_eV_per_atom": -0.634, "energy_above_hull_meV_per_atom": 79, "cohesive_energy_eV_per_atom": 6.57, "band_gap_eV": 0.0, "states_at_fermi_level_per_eV_per_atom": 0.2, "unenhanced_sommerfeld_coefficient_mJ_per_K2_per_mol_of_atoms": 0.47, "density_g_per_cm3": 12.75, "volume_Å3_per_atom": 18.18, "magnetic_order": "none", "formation_energy_with_spin_orbit_eV_per_atom": -0.646, "band_gap_with_spin_orbit_eV": 0.0, "states_at_fermi_level_with_spin_orbit_per_eV_per_atom": 0.18, "dimensions_of_bonding": 3, "is_polar": false, "nearest_neighbours_Å": {"Ta–Ir": 2.6, "Ir–Ga": 2.62, "Zr–Ga": 2.9}, "neighbours": {"Zr": "6 Ga at 2.90 Å, 2 Ta at 2.99 Å and 6 Ir at 3.37 Å", "Ta": "4 Ir (3 at 2.60 and 1 at 2.61 Å), 3 Ga at 2.92 Å, 1 Zr at 2.99 Å and 3 Ta at 3.12 Å", "Ir": "4 Ta (3 at 2.60 and 1 at 2.61 Å), 3 Ga at 2.62 Å and 3 Zr at 3.37 Å", "Ga": "3 Ir at 2.62 Å, 3 Zr at 2.90 Å and 3 Ta at 2.92 Å"}, "shortest_distances_of_other_pairs_Å": {"Ga–Ga": 3.87}, "lowest_mixture_of_other_formulas": [{"formula": "ZrIrGa", "space_group": "P-62m", "share_of_atoms": 0.429, "formation_energy_eV_per_atom": -0.932, "structure_is_by_analogy": true}, {"formula": "TaIrGa", "space_group": "P-62m", "share_of_atoms": 0.306, "formation_energy_eV_per_atom": -0.614, "structure_is_from": "OQMD"}, {"formula": "Ta3Ir", "space_group": "Pm-3n", "share_of_atoms": 0.163, "formation_energy_eV_per_atom": -0.542, "structure_is_by_analogy": true}, {"formula": "Ta3Ga2", "space_group": "P4/mbm", "share_of_atoms": 0.102, "formation_energy_eV_per_atom": -0.364, "structure_is_from": "the Materials Project"}], "energy_above_that_mixture_meV_per_atom": 79}, "notes_on_the_results": {"notes": ["The formation energy is relative to ω-Zr (lower in r²SCAN than its usual form), bcc Ta, fcc Ir and α-Ga.", "No lower state came from starting with parallel or opposed spins.", "It has no gap, as the valence and conduction bands overlap, by at least 0.27 eV.", "With spin–orbit coupling it has no gap, as the valence and conduction bands overlap by at least 0.20 eV. Without it there is none, as they overlap by at least 0.27 eV. The two overlaps come from different k-points, so a change in them needn't all be the coupling's."]}, "run_times": {"relaxation_and_ground_state": ["The learned potential PET-MAD, first guess at the structure, which DFT may not use (7 atoms): 10 s on 4 vCPUs (Intel Xeon).", "Our DFT code, r²SCAN single point, 7 runs: from 7 s (7 atoms, 256 k-points, light settings) to 19 s (14 atoms, 128 k-points, spin-polarised, light settings) on 4 vCPUs (AMD EPYC), summing to 95 s.", "Our DFT code, r²SCAN single point, 2 runs (14 atoms, 128 k-points, spin-polarised, light settings): 14 to 16 s each on 16 vCPUs (AMD EPYC).", "Our DFT code, r²SCAN relaxation (7 atoms, 338 k-points, 6 steps): 17 s on 4 vCPUs (AMD EPYC).", "Our DFT code, r²SCAN single point with band energies, 3 runs (7 atoms, 392 k-points): from 10 s (bands at 30 k-points) to 14 s (bands at 180 k-points) on 4 vCPUs (AMD EPYC), summing to 35 s.", "Our DFT code, r²SCAN single point with band energies (7 atoms, 392 k-points, bands at 612 k-points): 11 s on 16 vCPUs (AMD EPYC).", "Our DFT code, r²SCAN single point with density of states (7 atoms, 196 k-points, 1,568-point k-mesh for the density of states): 12 s on 4 vCPUs (AMD EPYC).", "Our DFT code, r²SCAN+SOC single point with density of states (7 atoms, 196 k-points, 1,568-point k-mesh for the density of states): 23 s on 16 vCPUs (AMD EPYC).", "Our DFT code, r²SCAN+SOC single point with band energies (7 atoms, 196 k-points, bands at 12 k-points): 10 s on 16 vCPUs (AMD EPYC).", "Together these used 31 vCPU-minutes."]}}